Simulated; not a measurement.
{"formula": "ZnSiP", "space_group": "C2/m", "property": "dielectric response", "method": {"name": "r²SCAN perturbation theory, at 0 K", "program": "dft", "known_error": "In our tests against measurements, in r²SCAN, electronic permittivities were typically 5% off (81 crystals)."}, "notes": ["HSE06, or a U, can also open a gap in a crystal that is really a metal, and an insulator's response then doesn't apply to it."], "caution": "Some of these results are doubtful; see the notes after them.", "structure": {"cell": {"a": 6.875, "b": 3.97, "c": 8.817, "beta": 108}, "sites": [["Zn", "4i", 0.166, 0, 0.3631], ["Si", "4i", 0.3151, 0, 0.955], ["P", "4i", 0.1859, 0, 0.6851]], "relaxed_in": "r²SCAN", "starting_structure": "a calculated one from the Alexandria database"}, "values": {"static_permittivity": null, "electronic_permittivity": null, "ionic_permittivity": null, "refractive_index": null, "principal_refractive_indices": null, "birefringence": null, "reflectance_below_the_gap": null, "electronic_polarisability_Å3_per_formula_unit": null, "static_permittivity_tensor": null, "electronic_permittivity_tensor": null, "born_charges_e": null, "infrared_active_frequencies_cm-1": null, "permittivity_that_each_adds": null, "other_optical_frequencies_cm-1": null, "highest_polar_longitudinal_frequency_cm-1": null}, "ground_state": {"method": "r²SCAN", "program": "dft", "energy_above_hull_meV_per_atom": 67, "magnetic_order": "none"}, "notes_on_the_results": {"notes": ["No permittivity is given. In r²SCAN the crystal has no gap, so it screens a steady field completely.", "The crystal has no gap in r²SCAN, and a separate run found one of 0.37 eV in HSE06.", "The remaining notes are on the crystal's structure and ground state.", "The ground state's bands, in r²SCAN, touch or overlap only slightly, and that functional can close a real gap."]}}